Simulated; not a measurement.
{"formula": "MnFeB3", "space_group": "Cmcm", "property": "magnetocrystalline anisotropy and orbital moments", "method": {"name": "r²SCAN with spin–orbit coupling, in the projected form, by second variation, summed by tetrahedra, without the spins' canting", "program": "dft", "known_error": "On 20 ferromagnetic metals in our tests, given their measured structures and orders, it had the measured easy direction for 16 and the anisotropy constant within a factor of two for 10, but another order can reverse its sign. r²SCAN has no unique form for spins that can tilt. On 60 random magnets with small cells, in the DFT code but with smearing, older PAW data and coarser k-meshes, the spin–orbit part in its multicollinear form, which we trust less, differed from the projected form's by a median of 21%, and had the other sign for 6."}, "notes": ["The anisotropy is for 0 K, and includes the dipolar energy. We haven't tested the orbital moments against measurements.", "The remaining notes are on the crystal's structure and ground state.", "r²SCAN puts the magnetic metals Cr, Fe and Co too low in energy beside many of their compounds, so one that has been made can seem unstable, most of all where that element is among its competing phases.", "r²SCAN can give a metal moments that are too large, or that the real one lacks, and can choose the wrong order."], "caution": "The crystal's structure or ground state is in some doubt; see the notes after the results.", "structure": {"cell": {"a": 2.939, "b": 18.027, "c": 2.974}, "sites": [["Mn", "4c", 0, 0.0722, 0.25], ["Fe", "4c", 0, 0.7959, 0.25], ["B", "4c", 0, 0.3796, 0.25], ["B", "4c", 0, 0.4756, 0.25], ["B", "4c", 0, 0.6739, 0.25]], "relaxed_in": "r²SCAN", "starting_structure": "a calculated one from the Alexandria database"}, "values": {"anisotropy_constant_MJ_per_m3": 0.53, "anisotropy_energy_meV_per_magnetic_atom": 0.065, "easy_axis": "c", "hard_axis": "[1 −0.04 0]", "direction_is_clear_of_the_k_point_error": true, "orbital_moments_μB": {"spins along c": {"Mn": 0.005, "Fe": 0.04}, "spins along [1 0.71 0]": {"Mn": 0.001, "Fe": 0.033}}}, "ground_state": {"method": "r²SCAN", "program": "dft", "energy_above_hull_meV_per_atom": 31, "magnetic_order": "antiferromagnetic"}, "notes_on_the_results": {"notes": ["In the calculated order, spins are opposed in half of the Fe–Fe pairs at 2.67 Å and in none of the Fe–Mn pairs at 2.80 Å. The real crystal's pattern can be another.", "Spin–orbit coupling is added to the collinear state by second variation. In r²SCAN the spin moments within atomic spheres are Mn ±2.59, Fe ±2.06 μB. The magnetic atoms are taken to be those of Mn and Fe.", "The easiest direction is c. Spins along [1 0.71 0] cost 0.065 meV per magnetic atom more, and along [1 −0.04 0], the hardest, 0.186. The barrier between the first two is K = 0.53 MJ/m³, to within about 0.01 from the k-points and how they are summed. The order has less symmetry than the crystal, and this is for the domain whose spins are reversed by the shortest step along [1 −1 0] and kept by that along [110].", "In meV per magnetic atom, the energy along [1 0.71 0] less that along c is made of +0.064 from spin–orbit coupling in second variation with smearing, −0.001 from removing the smearing and +0.002 from the dipolar fields between the atoms (without a sample's shape). Half the change in each element's spin–orbit energy is Mn +0.013, Fe +0.050, B +0.000. That splits what two elements cause together equally between them, and would add up to the first part if second order were exact.", "Orbital moments are means over a site's atoms, projected on orthogonalised (Löwdin) atomic orbitals, in second variation, and positive where parallel to the atom's spin.", "The dipolar part is summed over the spin density of the run without spin–orbit coupling. It leaves out each atom's field on itself, taking an atom to be all the points that lie nearest to it.", "In its projected form, r²SCAN sees the spin density only along the direction that is being tested, so a tilt of the spins away from that direction has no exchange field. Symmetry lets the spins cant when they lie along some of these directions. The projected form leaves out the energy of that canting, which can exceed the whole anisotropy, and reverse its sign.", "The finest k-mesh has 2,048 points. The directions' energies are summed on it by tetrahedra, which have no smearing but converge more slowly with the k-mesh. The density, the spin and orbital moments and the elements' shares have a Gaussian smearing of 0.1 eV. The PAW data and the cutoff, of 561 eV, are the defaults of the DFT code.", "The remaining notes are on the crystal's structure and ground state.", "In its magnetic order, a distortion shifts atoms by up to 0.03 Å, which is averaged out in the structure that is given."]}, "run_times": {"this_property": ["r²SCAN single point (20 atoms, 256 k-points, spin-polarised): 34 s on 8 vCPUs (Intel Xeon).", "NumPy and SciPy, dipolar sum over the spin density: 12 s on 8 vCPUs (Intel Xeon).", "r²SCAN single point with force-theorem magnetic anisotropy, continued from the converged state, 2 runs (20 atoms, 256 k-points, spin-polarised): 94 s and 9.2 min (2,048-point k-mesh for the non-self-consistent bands) on 8 vCPUs (Intel Xeon).", "Together these used 93 vCPU-minutes."]}}